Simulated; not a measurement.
{"formula": "Cu2PdSn", "space_group": "Pmmn", "property": "optical response and colour of a metal", "method": {"name": "r²SCAN", "program": "dft", "known_error": "In our tests on 21 metals, its reflectance near 633 nm missed the measured one by 4 percentage points in the median, but by 19 to 28 in copper, TiN and AuAl₂, and in an earlier test by 38 in VN."}, "notes": ["The spectrum is that of independent particles, without local fields or spin–orbit coupling. The free electrons' damping isn't calculated, but taken as 0.1 eV. The transitions between bands are smeared by 0.1 eV, and their lifetimes, which would smooth peaks and dips, are left out.", "A reflectance is a flat surface's at normal incidence, and the colour is that of its mirror reflection in daylight. They and ε are means over polarisations. The film is free-standing and has that mean ε, and the sunlight is AM1.5G. The sphere is far smaller than the wavelength, and a value for a range is a mean over photon energy. The dip is the lowest clear local minimum from 390 to 750 nm, and its place is only rough.", "r²SCAN puts the filled d bands of Cu too high, so any transitions from them begin too low, in a true metal by some tenths of an eV.", "The lowest plasmon is taken as the first energy at which ε₁ rises through zero with an ε₂ under 2, or under 5 if that zero is sharp. The strongest peak of energy loss can lie far higher. Over 8 eV ε₁ often grazes zero, so the plasmon can be many eV wide, and another zero could have counted. Its energy hasn't been tested against measurement."], "structure": {"origin_choice": 2, "cell": {"a": 4.411, "b": 5.515, "c": 4.832}, "sites": [["Cu", "4e", 0.25, 0.0019, 0.1506], ["Pd", "2a", 0.25, 0.25, 0.663], ["Sn", "2b", 0.25, 0.75, 0.6712]], "relaxed_in": "r²SCAN", "starting_structure": "a calculated one from the Open Quantum Materials Database"}, "values": {"unscreened_plasma_energy_of_free_electrons_eV": 7.09, "least_unscreened_plasma_energy_over_polarisations_eV": 6.32, "polarisation_of_plasmon_and_onset": "along a", "lowest_plasmon_eV": 14.09, "interband_onset_eV": null, "reflectance_percent": {"450 nm": 44, "550 nm": 42, "633 nm": 70, "650 nm": 74}, "permittivity_at_633_nm": {"ε1": -7.7, "ε2": 6.0}, "dip_in_reflectance": {"wavelength_nm": 510, "reflectance_percent": 37}, "interband_ε2": {"0.5 eV": 56, "0.75 eV": 31, "1 eV": 20, "1.25 eV": 12, "1.5 eV": 9.3, "2 eV": 5.3, "3 eV": 13, "5 eV": 7.1}, "plasmonic_quality_−ε1/ε2_at_633_nm": 1.3, "colour_CIELAB": {"L*": 74, "a*": 20, "b*": 4, "C*": 20}, "sunlight_absorbed_by_an_opaque_piece_percent": 30, "daylight_through_a_10_nm_film_percent": 50, "width_of_hyperbolic_range_eV": 0.0, "absorption_of_a_small_sphere_in_water_um2_per_um3": {"400 to 700 nm": 24, "700 to 1350 nm": 3.0}, "mean_interband_ε2_from_800_to_2500_nm": 22}, "ground_state": {"method": "r²SCAN", "program": "dft", "energy_above_hull_meV_per_atom": 75, "magnetic_order": "none"}, "notes_on_the_results": {"notes": ["The free electrons' plasma energy is 7.09 eV (8.1 along a, 6.8 along b and 6.3 along c). The plasmon is given for light polarised along a, where the crystal conducts best. That polarisation's ε₁ first rises through zero at 2.42 eV, but with an ε₂ of 8.5 that is too damped to count as a plasmon. The lowest zero that is sharp, or has little loss, is the plasmon at 14.09 eV.", "Up to 8 eV, the mean ε₂ of the transitions between bands has a local peak of 14 at 2.9 eV. For light polarised along a, the ε₂ of the transitions between bands is already over 1 at 0.3 eV, the lowest energy that is looked at, so no onset is given. A clear window, in which it stays under 1 just above the plasmon, is looked for only where the plasmon lies under 5 eV.", "At 633 nm, by axis, ε is −6.6 + 4.5i along a, −8.9 + 4.5i along b and −7.7 + 8.9i along c. Depending on the polarisation, it reflects 69% along a, 76% along b and 64% along c, a contrast of 13 points by the unrounded values.", "Between 0.5 and 5 eV, a small sphere of it in water absorbs with its most prominent peak at 2.15 eV, where its cross-section for each volume is 38 μm² per μm³ and ε is −3.9 + 4.7i for the polarisation that absorbs most. By 5 eV that cross-section has risen further, to 62. The sphere's plasmon needs ε₁ near −3.5 and a small ε₂.", "From 4.73 eV to 5.44 eV, ε₁ is negative for one polarisation and positive for another, and that is the widest of several such stretches. But to count as hyperbolic it has to be larger in size than ε₂ in both, and no such range is 0.05 eV wide. Within that stretch it comes nearest at 4.96 eV, where ε is −0.08 + 6.2i along a, −0.94 + 7.2i along b and 0.47 + 7.8i along c."]}, "run_times": {"this_property": ["r²SCAN single point with independent-particle optics (8 atoms, 504 k-points, 252-point k-mesh for the optics, 119 bands, k·p interpolation between the k-points): 93 s on 4 vCPUs (AMD EPYC)."]}}